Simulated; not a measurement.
{"fragment": "CH3CH(CH3)CHC(CH3)CH3", "formula": "C7H14", "face": "Ru(0001)", "about": "Part of a network of reactions for the thermal atomic layer deposition of Ru on itself. The slab was cut from the crystal at rev-vdW-DF2's lattice (a = 2.711, c = 4.276 Å), and is 6.4 Å thick, with its lowest 50% of atoms held. In rev-vdW-DF2's tests of this slab with Cl, CO and an adatom, a finer k-mesh than the energies' moved an energy of adsorption by up to 0.01 eV (0.5%), a wider cell (where the site was the same) by 0.01 eV (0.6%), and more held layers by 0.07 eV (3.3%), where the percentages are of those energies' mean size.", "method": "Plane-wave PAW DFT. rev-vdW-DF2 made the structures and vibrations, from starts that learned potentials proposed, and r²SCAN+rVV10, optB88-vdW and RPBE are single points on those structures. optB88-vdW is close kin to rev-vdW-DF2, so their agreement shows little, and RPBE has no dispersion, so it binds large fragments too weakly. A star marks what is adsorbed. Each fragment is alone in its cell on a clean face, where a film that grows is crowded and rough. Energies are electronic, with no zero-point energy unless they say so. The slab is Ru64, with its lowest 32 atoms held, in a cell of 1.02 nm² by 25 Å, with a dipole correction. Its k-mesh is 2×2 shifted for structures and 3×3 shifted for energies, which are extrapolated from a Gaussian smearing of 0.2 eV. Each energy had a search for lower electronic states. rev-vdW-DF2's also tested for a magnet, and the other methods have spin only where it found one. Free molecules and solids were relaxed in rev-vdW-DF2 too, in cells and meshes of their own, and each method has one cutoff for them and the slab. Atoms count as bonded within 1.22 times the sum of their covalent radii plus 0.1 Å, and hollows of different stacking aren't told apart. Wavenumbers are with the slab held still, so by the reduced mass the stretch of a bond to one of its atoms is too low, by up to about half where that atom is much the lighter.", "search": "The learned potential PET-MAD relaxed 64 starts, which were made by docking it at random sites. It then tried 32 changes to the lowest. Another learned potential relaxed 96 more starts. DFT relaxed 5 of the proposed structures.", "known_errors": ["Against 9 binding energies of H, O and small molecules on Ru, Rh and Ir, derived from measurements, the mean absolute error was 0.33 eV (29% of the mean size) in rev-vdW-DF2, 0.49 (43%) in r²SCAN+rVV10, 0.33 (29%) in optB88-vdW and 0.29 (25%) in RPBE. In rev-vdW-DF2, all of them were too strong. RPBE's error is mostly that of NH₃ and two alkanes, which it binds too weakly or not at all. In rev-vdW-DF2, 7 differences between them of over 0.2 eV (0.61 on average) were 25% off, and 100% had the right sign. So rev-vdW-DF2 missed our pass mark (0.2 eV and 25%, with differences under 50% off and 85% right in sign). Trends between faces are barely tested. No measured case had a halogen, a precursor or a large ligand, or was on Mo or a compound.", "A random 75 early fragments were searched again, about three times as hard and from another seed. In rev-vdW-DF2 that found a state over 0.1 eV lower (3% of a mean formation energy) in 6 of them, by at most 0.8 eV. The larger ones among them had had about 50 to 65 starts on PET-MAD, where later ones have 112."], "adsorption_energy_eV": {"reaction": "CH3CH(CH3)CHC(CH3)CH3(g) → CH3CH(CH3)CHC(CH3)CH3*", "rev-vdW-DF2": -1.35, "r²SCAN+rVV10": -1.75, "optB88-vdW": -1.28, "RPBE": 0.61, "range": "2.36 eV, 189% of their mean size (0.47 eV without RPBE)", "signs": "differ, but only by RPBE's"}, "formation_energy_eV": {"reaction": "7 CH4(g) → CH3CH(CH3)CHC(CH3)CH3* + 7 H2(g)", "rev-vdW-DF2": 3.72, "r²SCAN+rVV10": 3.99, "optB88-vdW": 3.77, "RPBE": 6.59, "range": "2.87 eV, 64% of their mean size (0.27 eV without RPBE)", "signs": "agree"}, "desorption": {"about": "Whole, by detailed balance with an ideal gas, assuming that every collision sticks with no barrier, on 15 sites a nm². It may react sooner. The adsorbate's atoms vibrate harmonically on a rigid slab, with imaginary modes and those under 50 cm⁻¹ raised to that, which understates the entropy of what is loosely bound.", "°C": [200, 300, 400], "rev-vdW-DF2_zero_point_change_on_adsorbing_eV": -0.06, "free_energy_of_adsorption_at_10_Pa_eV": {"rev-vdW-DF2": [0.05, 0.35, 0.65], "r²SCAN+rVV10": [-0.35, -0.04, 0.26], "optB88-vdW": [0.12, 0.42, 0.72]}, "log10_rate_constant_per_s": {"rev-vdW-DF2": [4.4, 6.9, 8.7], "r²SCAN+rVV10": [0.2, 3.5, 5.8], "optB88-vdW": [5.2, 7.6, 9.2], "range": [5.0, 4.1, 3.4]}, "unbound_at_this_structure_or_too_weakly_bound_for_a_rate_in": ["RPBE"]}, "in_rev-vdW-DF2": {"bonded": "C to 1 Ru (×2); H to 1 Ru", "bonds_to_the_slab_Å": {"C5–Ru(s)": [2.21], "C10–Ru(s)": [2.2], "H13–Ru(s)": [1.91]}, "own_bonds_Å": {"C1–C5": 1.52, "C5–C6": 1.52, "C5–C10": 1.45, "C10–H11": 1.14, "C10–C12": 1.53, "C12–H13": 1.16, "C12–C14": 1.54, "C12–C18": 1.52}, "bader_charge_e": -0.2, "bader_charges_e": {"C1": -0.02, "C5": -0.07, "C6": 0.02, "C10": -0.18, "C12": 0.04, "C14": 0.02, "C18": 0.02}, "work_function_eV": {"clean": 5.3, "with_it": 4.08}, "d_band_centre_of_the_bonded_atoms_when_clean_eV": -1.46, "largest_move_of_a_slab_atom_Å": 0.18, "wavenumbers_cm-1": "49 64 78 98 152 178 197 220 237 268 297 304 337 353 388 409 432 532 593 700 822 857 899 918 940 963 1002 1028 1038 1059 1094 1114 1162 1216 1241 1313 1324 1341 1352 1365 1372 1405 1416 1429 1431 1442 1445 1469 1478 2294 2479 2572 2872 2878 2884 2926 2964 2974 2987 2993 3009 3013 3040", "poses_and_their_eV_above_it_on_the_structures_mesh": [["C to 1 Ru (×2); H to 1 Ru", 0.0], ["C to 1 Ru; C to 2 Ru; H to 1 Ru", 0.15], ["C to 1 Ru (×2)", 0.17], ["C to 1 Ru; C to 2 Ru; H to 1 Ru", 0.25]], "structure_Å": "C1 0.00 0.00 2.62; H2 0.73 0.82 2.57; H3 -0.43 0.00 3.64; H4 -0.91 0.26 2.00; C5 0.61 -1.35 2.31; C6 1.89 -1.55 3.11; H7 2.46 -2.43 2.82; H8 2.54 -0.67 2.97; H9 1.66 -1.61 4.19; C10 -0.33 -2.42 2.01; H11 -1.38 -1.99 1.99; C12 -0.42 -3.81 2.63; H13 -0.79 -4.60 1.87; C14 -1.57 -3.83 3.64; H15 -1.35 -3.14 4.47; H16 -2.52 -3.53 3.17; H17 -1.70 -4.84 4.06; C18 0.84 -4.43 3.22; H19 1.14 -3.93 4.15; H20 0.65 -5.49 3.45; H21 1.70 -4.41 2.52; Ru(s) 0.78 -1.91 0.18; Ru(s) -0.55 -4.31 -0.01"}, "run_times": ["a search for a fragment's poses with the learned potential PET-MAD (85 atoms): 229 s on 16 vCPUs (AMD EPYC).", "relaxations with a learned potential, and not DFT (85 atoms): 8 s on one shared H100.", "rev-vdW-DF2 relaxation of a slab, 6 runs (64 to 85 atoms): 29 to 183 s each on 16 vCPUs (AMD EPYC).", "rev-vdW-DF2 single point on a slab, with a search for lower electronic states, 3 runs (64 to 85 atoms): 18 to 319 s each on 16 vCPUs (AMD EPYC).", "r²SCAN+rVV10 single point on a slab, with a search for lower electronic states, 2 runs (64 to 85 atoms): 115 to 119 s each on 16 vCPUs (AMD EPYC).", "optB88-vdW single point on a slab, with a search for lower electronic states, 2 runs (64 to 85 atoms): 35 to 46 s each on 16 vCPUs (AMD EPYC).", "RPBE single point on a slab, with a search for lower electronic states, 2 runs (64 to 85 atoms): 31 to 48 s each on 16 vCPUs (AMD EPYC).", "rev-vdW-DF2 force constants of an adsorbate by finite differences in the DFT code, 4 runs (85 atoms): 392 to 566 s each on 16 vCPUs (AMD EPYC)."]}